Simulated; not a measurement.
{"material": "amorphous SiO₂/largely crystalline HfO₂ with an oxide layer of 75% Sn and 25% Lu", "family": "dipole layers between amorphous silica and largely crystalline hafnia", "design": {"dopant": "Lu", "codopant": "Sn", "share": 75}, "added_cations_1e14_per_cm2": {"Lu": 1.81, "Sn": 5.44}, "method": "Learned potentials made this structure. NEP89 quenched the two films, and PET-MAD relaxed them, and then, with every mass set to 25 u, melted the middle of the stack at 5000 K, held it at 3200 K for 4.5 ps, cooled it to 1400 K in 9 ps and then to 100 K, and relaxed it. r²SCAN at 500 eV (PAW, Γ point, dipole correction) then relaxed it for up to 12 steps, towards 0.12 eV/Å. Atoms tagged 0 stayed where the potentials put them, and those tagged 2 moved as one body. The undoped stacks' and crystalline oxides' values were calculated beforehand in the DFT code, with the same PAW files. A threshold shift is the vacuum step of a blank, which is the same stack with a layer of HfO₂, less this stack's.", "check_against_measurements": "This method missed its check: for six elements, differences between mean shifts were 0.32 V off, where 0.25 was allowed and predicting no change gives 0.44. That supports a large change's direction, and not its size. The other quantities are unchecked. No measured shift was compared for Lu. No measured shift was compared for Sn.", "limits": "There is no silicon channel, gate metal or fixed charge, and the layer was put at the interface by hand. The potentials have no explicit long-range electrostatics. PET-MAD's energies favour large dipoles more than r²SCAN's do, so it probably exaggerates differences between layers. The slab's free faces can set its gap. The melt's height is fixed by an assumed volume for each oxide, which the added thickness mostly repeats.", "note": "This is one small glass. Its step scatters from glass to glass by 0.6 to 1.2 V, depending on the layer, so only the mean of many is a prediction. A state's shares are as the DFT code divides it among the atoms, and another division would give other shares.", "zero_of_the_shifts": "The blank only adds HfO₂ to HfO₂, which should shift nothing, yet its vacuum step lies 0.26 ± 0.05 V from that of the stack with no layer, for an unknown cause. So the zero of these shifts is unsure by about that much, and those from the blank were mostly more negative than the measured ones. This layer's mean shift is negative from the blank and positive from the stack with no layer, so the calculation doesn't show which way it moves a threshold.", "threshold_shift_of_all_cells_V": {"mean": -0.09, "standard_error": 0.071, "cells": 122, "mean_from_the_stack_with_no_layer": 0.162}, "r2SCAN": {"vacuum_step_hafnia_less_silica_eV": -1.284, "slab_gap_eV": 3.588, "highest_filled_state_shares": {"O": 0.89, "Si": 0.01, "Hf": 0.01, "Sn": 0.02, "Lu": 0.08}, "lowest_empty_state_shares": {"O": 0.6, "Si": 0.05, "Hf": 0.07, "Sn": 0.27, "Lu": 0.02}, "threshold_shift_V": 0.737, "largest_force_left_eV_per_angstrom": 0.441, "dopants": {"Lu": {"effective_coordination_number": 5.16, "oxygen_bond_angstrom": 2.218, "share_of_its_oxygens_on_Si": 0.42, "share_of_its_oxygens_on_Hf": 0.58}, "Sn": {"effective_coordination_number": 4.86, "oxygen_bond_angstrom": 2.013, "share_of_its_oxygens_on_Si": 0.46, "share_of_its_oxygens_on_Hf": 0.46}}, "Si_O_Si_bridges": 39, "oxygens_on_one_Si": 19, "O_O_bonds": 0}, "structure_from_the_learned_potentials": {"cell_angstrom": [10.5, 10.5, 29.0], "elements": "O O Si Si O O O O O Si O O O Si Si Si O O Si O Si O O Si O Si O Si O O O O O O O Si Si O Si O Si Si Si O O O Si Si O Si O O O O Si O O Si O O O O O O Si O O O O O Si O Hf O O O O Hf Hf Hf O O O O O Hf O Hf O Hf O O O O Hf Hf O O Hf O O O Hf Hf Hf O O O O Hf O O Hf O O Hf Hf O O O O O O O O Hf O Hf O O O O Hf O O O Hf Hf O Hf O O Hf O Sn Lu O Sn O O O Sn O O Sn Lu O O O O O O O Sn O O Sn", "tags": "01011100010100111110101100111011011000000010000101000001101110110101001122121222111121212111222212121112122211222112112212211112111212212221121211111111111111111111111", "positions_angstrom": [[4.548, 9.423, 6.09], [9.801, 3.485, 9.167], [1.286, 8.733, 8.699], [0.326, 2.28, 9.624], [7.61, 0.063, 10.34], [4.191, 9.437, 11.164], [8.358, 1.677, 8.26], [8.595, 7.397, 7.553], [8.01, 4.345, 7.365], [4.587, 5.455, 9.919], [7.079, 8.586, 5.6], [10.077, 1.077, 10.447], [4.397, 6.359, 8.476], [4.321, 5.8, 6.98], [7.367, 6.586, 11.147], [2.826, 10.367, 10.994], [9.455, 9.013, 9.692], [6.756, 1.636, 18.372], [10.465, 3.833, 15.329], [0.946, 1.65, 8.242], [9.367, 7.55, 8.991], [2.76, 8.645, 8.011], [5.848, 1.443, 9.472], [4.933, 3.916, 15.523], [8.089, 6.135, 5.374], [7.242, 4.876, 6.02], [6.881, 8.054, 11.611], [4.404, 2.212, 9.539], [1.957, 0.175, 12.296], [6.336, 0.711, 5.118], [8.214, 5.859, 12.373], [3.287, 5.759, 10.849], [6.229, 2.314, 7.157], [5.645, 7.069, 15.852], [2.814, 5.259, 18.522], [0.662, 1.818, 6.631], [0.393, 9.435, 6.024], [3.767, 2.085, 8.092], [6.037, 2.273, 5.56], [2.039, 2.406, 6.055], [8.977, 3.139, 7.829], [6.831, 1.205, 8.158], [9.16, 10.253, 10.676], [0.237, 0.528, 5.725], [6.647, 10.227, 7.537], [4.456, 2.57, 5.419], [3.451, 2.866, 6.674], [9.284, 9.013, 13.645], [1.895, 8.942, 5.582], [9.753, 5.985, 12.974], [9.952, 2.892, 6.546], [6.951, 3.549, 5.048], [3.434, 4.455, 6.956], [9.718, 8.455, 5.431], [8.378, 7.651, 5.966], [1.435, 3.052, 10.468], [0.356, 5.793, 11.803], [3.227, 8.516, 6.437], [9.303, 9.738, 12.203], [9.864, 7.495, 13.618], [2.891, 7.969, 15.132], [3.613, 6.975, 6.11], [5.217, 6.157, 17.977], [4.586, 3.805, 9.814], [6.135, 9.835, 6.039], [8.48, 6.612, 9.951], [0.512, 7.299, 8.875], [2.191, 3.5, 13.169], [0.296, 9.447, 7.637], [5.799, 5.492, 6.414], [6.48, 5.969, 16.906], [1.741, 9.603, 10.006], [1.392, 0.145, 22.422], [5.227, 8.899, 21.943], [7.798, 9.035, 14.297], [0.024, 0.149, 23.895], [0.594, 9.228, 18.041], [9.229, 1.895, 23.523], [1.391, 7.145, 22.421], [9.229, 8.893, 23.525], [8.495, 9.666, 16.832], [10.394, 2.254, 14.743], [3.494, 8.839, 17.956], [6.38, 4.531, 16.033], [5.272, 7.148, 23.901], [10.436, 9.166, 19.963], [8.084, 0.145, 23.951], [4.791, 5.473, 19.803], [2.504, 1.895, 22.139], [8.045, 5.185, 19.921], [3.984, 0.376, 19.418], [6.34, 0.636, 12.794], [0.024, 7.148, 23.896], [8.084, 3.646, 23.95], [3.976, 8.894, 23.526], [6.64, 7.145, 22.427], [5.484, 10.088, 15.624], [10.477, 5.401, 21.938], [2.256, 10.466, 18.23], [7.752, 1.895, 22.139], [4.008, 7.231, 20.131], [9.464, 1.591, 17.592], [7.927, 3.109, 17.377], [1.392, 3.645, 22.422], [9.704, 7.597, 17.498], [8.083, 7.144, 23.952], [5.272, 0.147, 23.9], [7.753, 5.396, 22.138], [7.545, 1.747, 15.637], [5.343, 1.901, 19.806], [7.754, 8.894, 22.139], [5.272, 3.647, 23.901], [3.976, 5.395, 23.527], [1.341, 3.841, 16.185], [1.02, 3.785, 20.228], [3.977, 1.894, 23.528], [5.789, 1.363, 14.456], [6.648, 6.639, 20.261], [10.477, 8.9, 21.939], [5.226, 5.4, 21.944], [4.187, 3.381, 19.2], [0.024, 3.646, 23.894], [2.831, 3.646, 23.95], [7.918, 6.931, 16.706], [1.269, 0.203, 20.202], [0.003, 2.082, 19.578], [6.457, 3.78, 20.368], [6.641, 0.144, 22.428], [6.389, 10.474, 20.315], [9.253, 4.074, 16.351], [9.24, 0.396, 19.942], [2.832, 0.145, 23.95], [1.011, 5.679, 19.333], [10.477, 1.9, 21.937], [2.505, 8.896, 22.135], [1.129, 7.374, 20.305], [9.228, 5.395, 23.524], [6.64, 3.646, 22.427], [5.225, 1.9, 21.943], [2.878, 3.463, 17.446], [1.69, 2.003, 18.329], [2.831, 7.145, 23.949], [4.86, 8.953, 19.565], [2.504, 5.396, 22.137], [1.892, 4.585, 11.612], [3.287, 6.835, 16.858], [7.283, 4.956, 18.11], [9.334, 0.792, 15.753], [8.948, 3.371, 19.299], [10.245, 9.959, 14.613], [6.269, 9.032, 18.102], [7.74, 10.322, 18.729], [8.784, 8.472, 19.108], [3.734, 4.909, 15.927], [6.828, 8.657, 16.012], [1.839, 1.595, 13.753], [5.265, 3.256, 14.105], [3.496, 1.316, 10.523], [6.03, 5.811, 10.604], [0.952, 6.641, 17.433], [10.156, 4.907, 14.134], [2.254, 0.407, 16.279], [9.557, 6.094, 18.956], [6.097, 9.843, 11.362], [3.818, 0.836, 14.157], [4.499, 2.63, 16.487], [3.52, 9.738, 15.289]]}, "structure_after_r2SCAN": {"cell_angstrom": [10.5, 10.5, 29.0], "elements": "O O Si Si O O O O O Si O O O Si Si Si O O Si O Si O O Si O Si O Si O O O O O O O Si Si O Si O Si Si Si O O O Si Si O Si O O O O Si O O Si O O O O O O Si O O O O O Si O Hf O O O O Hf Hf Hf O O O O O Hf O Hf O Hf O O O O Hf Hf O O Hf O O O Hf Hf Hf O O O O Hf O O Hf O O Hf Hf O O O O O O O O Hf O Hf O O O O Hf O O O Hf Hf O Hf O O Hf O Sn Lu O Sn O O O Sn O O Sn Lu O O O O O O O Sn O O Sn", "tags": "01011100010100111110101100111011011000000010000101000001101110110101001122121222111121212111222212121112122211222112112212211112111212212221121211111111111111111111111", "positions_angstrom": [[4.548, 9.423, 6.09], [9.816, 3.515, 9.148], [1.286, 8.733, 8.699], [0.353, 2.334, 9.61], [7.65, 0.152, 10.063], [4.237, 9.478, 11.136], [8.358, 1.677, 8.26], [8.595, 7.397, 7.553], [8.01, 4.345, 7.365], [4.537, 5.469, 9.916], [7.079, 8.586, 5.6], [10.143, 1.115, 10.424], [4.397, 6.359, 8.476], [4.321, 5.8, 6.98], [7.272, 6.719, 11.036], [2.838, 10.308, 11.007], [9.488, 9.005, 9.687], [6.5, 1.964, 18.019], [10.243, 4.14, 15.122], [0.946, 1.65, 8.242], [9.367, 7.546, 8.983], [2.76, 8.645, 8.011], [5.75, 1.388, 9.471], [4.713, 4.265, 15.113], [8.089, 6.135, 5.374], [7.242, 4.876, 6.02], [6.822, 8.239, 11.294], [4.323, 2.216, 9.569], [2.082, -0.101, 12.465], [6.336, 0.711, 5.118], [8.083, 6.112, 12.328], [3.209, 5.827, 10.777], [6.229, 2.314, 7.157], [5.37, 7.39, 15.455], [2.574, 5.637, 18.121], [0.662, 1.818, 6.631], [0.393, 9.435, 6.024], [3.767, 2.085, 8.092], [6.037, 2.273, 5.56], [2.039, 2.406, 6.055], [8.977, 3.139, 7.829], [6.831, 1.205, 8.158], [9.157, 10.326, 10.532], [0.237, 0.528, 5.725], [6.647, 10.227, 7.537], [4.456, 2.57, 5.419], [3.451, 2.866, 6.674], [9.099, 9.23, 13.513], [1.895, 8.942, 5.582], [9.639, 6.272, 12.815], [9.952, 2.892, 6.546], [6.951, 3.549, 5.048], [3.434, 4.455, 6.956], [9.718, 8.455, 5.431], [8.378, 7.651, 5.966], [1.378, 3.113, 10.572], [0.222, 6.088, 11.606], [3.227, 8.516, 6.437], [9.179, 9.937, 12.08], [9.767, 7.751, 13.506], [2.703, 8.247, 14.601], [3.613, 6.975, 6.11], [4.94, 6.562, 17.601], [4.535, 3.803, 9.85], [6.135, 9.835, 6.039], [8.429, 6.611, 9.888], [0.512, 7.299, 8.875], [2.014, 3.839, 13.162], [0.296, 9.447, 7.637], [5.799, 5.492, 6.414], [6.204, 6.327, 16.547], [1.73, 9.601, 10.026], [1.037, 0.509, 22.03], [4.872, 9.263, 21.55], [7.572, 9.205, 14.011], [-0.331, 0.513, 23.502], [0.292, 9.632, 17.584], [8.874, 2.259, 23.13], [1.036, 7.509, 22.028], [8.874, 9.257, 23.132], [8.132, 10.063, 16.506], [10.2, 2.564, 14.526], [3.164, 9.114, 17.609], [6.131, 4.887, 15.691], [4.917, 7.512, 23.508], [10.22, 9.539, 19.552], [7.729, 0.509, 23.558], [4.501, 5.85, 19.411], [2.149, 2.259, 21.746], [7.777, 5.546, 19.568], [3.697, 0.744, 18.916], [6.292, 0.952, 12.481], [-0.33, 7.512, 23.503], [7.729, 4.01, 23.557], [3.621, 9.258, 23.133], [6.286, 7.509, 22.034], [5.122, 10.349, 15.012], [10.122, 5.765, 21.545], [2.002, 10.786, 17.609], [7.397, 2.259, 21.746], [3.685, 7.57, 19.791], [9.262, 2.009, 17.258], [7.642, 3.48, 17.076], [1.037, 4.009, 22.029], [9.406, 7.944, 17.116], [7.728, 7.508, 23.559], [4.917, 0.511, 23.507], [7.398, 5.76, 21.745], [7.308, 2.085, 15.311], [5.041, 2.234, 19.413], [7.4, 9.258, 21.746], [4.918, 4.011, 23.509], [3.621, 5.758, 23.135], [1.066, 4.24, 16.011], [0.741, 4.136, 19.792], [3.622, 2.258, 23.135], [5.596, 1.744, 14.087], [6.344, 7.018, 19.883], [10.122, 9.263, 21.546], [4.871, 5.764, 21.551], [3.917, 3.736, 18.816], [-0.331, 4.01, 23.501], [2.476, 4.01, 23.557], [7.61, 7.307, 16.38], [0.986, 0.589, 19.794], [-0.238, 2.414, 19.145], [6.154, 4.14, 19.985], [6.286, 0.508, 22.035], [6.055, 10.822, 19.944], [8.963, 4.435, 16.029], [8.961, 0.744, 19.546], [2.477, 0.509, 23.557], [0.752, 6.047, 18.886], [10.122, 2.264, 21.544], [2.15, 9.259, 21.742], [0.81, 7.726, 19.9], [8.873, 5.759, 23.131], [6.285, 4.01, 22.034], [4.87, 2.264, 21.551], [2.697, 3.812, 17.096], [1.49, 2.296, 17.862], [2.476, 7.509, 23.556], [4.502, 9.289, 19.173], [2.149, 5.759, 21.744], [1.722, 4.828, 11.555], [3.046, 7.208, 16.382], [6.978, 5.319, 17.782], [9.071, 1.127, 15.492], [8.658, 3.736, 18.969], [9.998, 10.217, 14.476], [5.931, 9.402, 17.719], [7.431, 10.626, 18.414], [8.533, 8.821, 18.755], [3.498, 5.236, 15.524], [6.462, 9.029, 15.672], [1.581, 1.886, 13.499], [5.137, 3.657, 13.698], [3.36, 1.319, 10.535], [5.956, 5.858, 10.603], [0.671, 7.028, 17.027], [10.076, 5.165, 13.89], [2.018, 0.635, 15.628], [9.282, 6.43, 18.55], [6.112, 10.066, 11.143], [3.647, 1.422, 13.72], [4.296, 2.966, 16.073], [3.168, 10.049, 14.318]]}, "run_times": ["melt and quench of 2 cells with the learned potential PET-MAD, 64 runs (167 atoms): 2,305 to 6,877 s each on 4 vCPUs (AMD EPYC, Intel Xeon).", "r²SCAN relaxation, 128 runs (167 atoms): 154 to 1,148 s each on 16 vCPUs (AMD EPYC, Intel Xeon).", "HSE06 single point, 4 runs (167 atoms): 559 to 958 s each on 16 vCPUs (AMD EPYC, Intel Xeon)."]}